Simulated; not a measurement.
{"film": "amorphous In–Ga–Zn oxide (In:Ga:Zn = 1:3:6)", "defect": "one added H", "series": "Added H atoms in amorphous In–Ga–Zn oxide (In:Ga:Zn = 1:3:6), from site to site", "method": "Plane-wave PAW DFT in our DFT code, at the one k-point (¼, ¼, ¼) and at the film's own fixed lattice. r²SCAN found the structures, with the middle of a smooth cutoff at 330 eV in the searches and then at 540 eV. HSE06, DD-PBE0 and HISS are single points at those structures, at 510 eV. DD-PBE0 has 1/ε∞ = 0.288 of exact exchange, by the film's calculated ε∞, and HISS is a double range-separated hybrid. An even number of electrons was relaxed without spin, and then tested for a lower magnetic state in r²SCAN, but in the hybrids only at saddles with a narrow gap. \"HSE06, relaxed\" is no single point, but has each structure converged again in HSE06. At each charge DFT relaxed starting structures about the site, and for a full shell that stayed there a learned potential proposed more. The lowest form at the site was taken, which needn't be the lowest in the cell. Where hops were searched, it then settled, step by step, into any lower minimum that it reaches with its electrons kept, either over less than 0.2 eV or, if that minimum is no hop away, by a way no higher than its lowest hop. Values are for the settled form unless they say otherwise. H was searched throughout one sphere, of radius 3.5 Å about an O, so its forms lie at different places. At +1 it's a hydroxyl. At −1 it was searched as H⁻ on metal, and separately as a hydroxyl beside two electrons that metals trap within 4.2 Å of the H, and a level takes the lower of those in each method unless it says otherwise. That second search mostly began by drawing two metals together as the O between them made way. It had no learned potential, hops or settling, so how fast its form arises is unknown, and charge 0 wasn't started from it. A formation energy has the Fermi level at the conduction edge, counts O from ½O₂ and H from ½H₂ at rest, and has Kumagai and Oba's correction for a charge's images. A level (q/q′) is the Fermi level at which those charges tie. Levels are counted from the same method's conduction edge in the perfect cell, with its atoms at rest, so a negative one is in the gap and a positive one in the band. That edge is at Γ, from a 2×2×2 mesh. Electrons that spread over more than a quarter of the atoms are the band's, and give no value. Atoms' shares and charges, lengths and harmonic wavenumbers are r²SCAN's. A free energy adds the ideal gas and three modes for each atom that comes or goes, and no other change in the film's vibrations or edges. To see whether the glass itself had relaxed, each full shell's form was undone, with any missing O put back in the best of up to 25 holes. A form one hop away wasn't, and may include such a gain. It's the end of one of the lowest few hops, and others may end lower. In, Ga and Zn count as bonded to O within 2.65, 2.35 and 2.5 Å, and to H within 2.45, 2.2 and 2.25. A bond to O is broken or made if it passes that by 0.15 Å on both sides. Coordinates are in Å from the O, the vacant site, the H or the middle of two H.", "film's_making": "The film is modelled by 8 cubic, periodic and stoichiometric cells of 154 atoms, with no surface and no hydrogen of their own. A learned potential cooled each from a melt, at 10 K/ps from 1,900 to 700 K, at no pressure. r²SCAN relaxed the cells to zero pressure, though a cube keeps a shear stress of about 1 GPa, and aged them: it put a vacancy (neutral, and +2) or a proton at each O, or a hydride beside each metal atom, relaxed, undid that and relaxed again, and kept any form that was over 0.04 eV lower with no O–O or metal–metal bond. A wider search can still find lower ones. A sputtered or ALD film isn't made so, and its structure may differ.", "known_errors": "At 34 sites r²SCAN's search was repeated with twice the effort and another seed. Of their 60 forms, 49 kept their energy within 0.05 eV. Seven came out lower, by up to 0.4 eV (about 30% of r²SCAN's gap), and four higher, by up to 0.75. Forms in five compositions were relaxed again in cells eight times as large, in r²SCAN at the lower cutoff and with no new search. Some bare vacancies then gave their electrons to the band, and fell by 0.4 to 1.5 eV (30% of r²SCAN's gap or more), so the small cell can hold forms that a film wouldn't. They were all three neutral ones whose filled level lay within 0.3 eV of the conduction edge, three of 13 from there to 0.7, and seven of nine at +1 within 0.6, but none of 13 deeper forms. With electrons kept at the defect, 39 levels moved by 0.05 eV (root mean square; 4% of that gap), and 81 formation energies by 0.06, but 20 others, in which more than five atoms move over 0.5 Å, by 0.18 (15%). At the same structures, 16 r²SCAN levels differed in VASP by 0.04 eV, and 40 formation energies by 0.07 (root mean squares; 3 and 5% of the gap). From each method's conduction edge, 29 levels lay on average 0.57 eV higher in r²SCAN than in the RPA with G₀W₀'s edge, and 0.40 higher in HSE06 (19 and 14% of G₀W₀'s gap). DD-PBE0's and HISS's differed from the RPA's by 2 and 5% of it (root mean squares), though their gaps are 17% wider. Those tests were made before the hydroxyl was searched at −1. With about twice the starts its energy stayed within 0.05 eV at 17 of 24 sites, fell at six, by up to 0.3 eV (about 25% of r²SCAN's gap), and rose at one, by 0.4. A site then also starts from the whole cell's other minima, which lowered about one in eight, by a median of 0.3 eV and up to 1.2. Others may be missed by as much. In cells eight times as large, 20 forms with two electrons trapped beside one H were relaxed again too. Five of the nine whose filled level lay over r²SCAN's conduction edge or within 0.3 eV of it gave them to the band, but none of 11 deeper ones. With their electrons kept, their levels moved by 0.05 eV (root mean square; 3% of r²SCAN's gap). With the hydroxyl, 13 r²SCAN levels differed in VASP by 0.02 eV (2% of the gap), and 11 lay on average 0.57 eV over the RPA's, HSE06's 0.36 over, DD-PBE0's 0.04 under and HISS's 0.06 over (19, 12, 1 and 2% of G₀W₀'s gap). The correction for images puts its whole charge at the H, which by a model of two point charges lowers its level by about 0.02 eV.", "lab_check": "We found no measured thermodynamic level or formation energy of this defect in an amorphous film, so those and their trends with composition are unchecked. r²SCAN and HSE06 make H a shallow donor in crystalline ZnO, In₂O₃ and β-Ga₂O₃, as H or muonium is observed to be, while DD-PBE0 and HISS put its (+1/−1) level 0.3 eV under β-Ga₂O₃'s conduction edge. In dense amorphous InGaZnO₄ each method makes the lowest H⁺ stabler than the lowest H⁻ up to the conduction edge, in all eight cells, and in HSE06 no neutral atom was stable at any of 58 sites, as measured carriers and muons imply. A hydroxyl beside two trapped electrons, which was searched after that check, is stabler than the cell's lowest H⁺ at the edge in one of them in DD-PBE0 and HISS, and in none in r²SCAN or HSE06. With no bar set, H⁻'s filled level there (at the 50 or so sites where it stood out from the valence band) was on average 27% shallower in HSE06 than a measured state that grows with H but may be OH's, and 3 to 6% deeper in HISS and DD-PBE0. Five of hydrogen's harmonic wavenumbers in crystalline ZnO and In₂O₃ were 5.3% from measured ones in r²SCAN (root mean square, with the stretches' anharmonicity taken out), which just misses our bar of 5%. HSE06's gap of amorphous InGaZnO₄ is 21% under measured ones, and DD-PBE0's and HISS's are 8 to 9% over.", "cell": {"atoms": "In7 Ga21 Zn42 O84", "side_Å": 12.43, "film's_density_g/cm³": 5.44}, "site": "cell 6, site 112, an O that was chosen at random, apart from its cell's others", "cell's_gap_eV": {"r²SCAN": 1.45, "HSE06": 2.62, "DD-PBE0": 3.69, "HISS": 3.51, "HSE06, relaxed": 2.67}, "calculated_static_permittivity_in_the_correction": 11.7, "charges": [{"charge": "+1", "starting_structures": "57, of which 14 went to another place or bonding", "hydrogen_is": "a hydroxyl", "hydrogen": [{"nearest_O_Å": 0.997, "next_O_Å": 1.61, "between_those_O_Å": 2.59, "nearest_O's_metals": "Zn at 1.98 Å (4 O), Zn at 2.05 Å (4 O), Zn at 2.08 Å (4 O)", "Bader_charge_e": 0.62}], "from_the_chosen_site_Å": 2.72, "film's_change": {"furthest_move": "O by 1.89 Å", "move_over_0.5_Å": "5 O, 7 Zn, 1 Ga and 1 In", "bonds_broken": "1 In–O, 3 Ga–O and 8 Zn–O", "bonds_made": "1 In–O, 2 Ga–O and 7 Zn–O"}, "atoms_within_3.5_Å_xyz": "H 0.00 0.00 0.00; O 0.13 -0.06 0.99; O 0.05 0.42 -1.55; Zn 2.07 -0.19 -1.13; Zn -1.67 -0.44 1.72; Zn 0.72 1.87 1.48; Ga -0.79 2.09 -1.30; Zn 1.46 -1.53 1.54; O -0.01 2.94 0.12; Zn -1.08 -2.77 -0.04; O -2.69 1.01 0.95; Ga -0.61 -0.66 -2.91; O -1.16 -2.10 -1.89; O 2.94 -0.77 0.56; O -2.66 -1.73 0.57; O 0.80 -3.23 0.78; O 2.12 -2.02 -1.78", "H's_wavenumbers_cm⁻¹": [3042, 1129, 1086], "formation_energy_eV": {"r²SCAN": -0.89, "HSE06": -0.78, "DD-PBE0": -0.37, "HSE06, relaxed": -0.76}, "of_which_the_images'_correction_in_r²SCAN_eV": 0.05}, {"charge": "0", "searched_without": "any start from the hydroxyl beside trapped electrons, which with one electron may be a form too, and the lowest", "starting_structures": "2, of which 2 gave electrons to the conduction band", "no_form": "r²SCAN found none here, and the hybrids weren't tried."}, {"charge": "−1", "searched_as": "H⁻ on metal", "starting_structures": "45, of which 8 went to another place or bonding and 5 gave electrons to the conduction band", "hydrogen_is": "H on metal", "hydrogen": [{"nearest_O_Å": 2.355, "its_metals": "Zn at 1.57 Å (3 O), Zn at 1.88 Å (4 O)", "Bader_charge_e": -0.41}], "from_the_chosen_site_Å": 3.03, "film's_change": {"furthest_move": "Zn by 1.41 Å", "move_over_0.5_Å": "1 Zn", "bonds_broken": "1 Ga–O and 2 Zn–O", "bonds_made": "2 Zn–O"}, "atoms_within_3.5_Å_xyz": "H 0.00 0.00 0.00; Zn 0.09 -1.31 -0.85; Zn -0.17 1.63 -0.92; O -1.38 1.74 0.78; Zn -2.68 0.51 -0.32; O 0.88 -2.67 0.33; O 1.40 -0.65 -2.39; O -1.74 1.03 -2.01; O 1.19 1.15 2.32; O 1.73 1.92 -1.22; Ga -0.61 1.37 2.47; O -2.85 -1.29 0.32; O -0.97 -1.81 -2.41; Zn -0.72 -0.11 -3.23", "H's_wavenumbers_cm⁻¹": [1796, 779, 533], "highest_filled_Kohn–Sham_level_with_over_8%_on_H,_where_near_or_over_the_valence_edge_eV": {"r²SCAN": -1.1, "HSE06": -2.14, "DD-PBE0": -3.18, "HISS": -2.94, "HSE06, relaxed": -2.18}, "formation_energy_eV": {"r²SCAN": 0.74, "HSE06": 0.54, "DD-PBE0": 0.08, "HISS": 0.1, "HSE06, relaxed": 0.51}, "of_which_the_images'_correction_in_r²SCAN_eV": 0.11, "to_add_for_a_free_energy_eV": {"for its H, against 0.05 bar of H₂": {"100 °C": 0.31, "250 °C": 0.42}}}, {"charge": "−1", "searched_as": "a hydroxyl beside two trapped electrons", "starting_structures": "91, of which 25 gave electrons to the conduction band, 18 went to another place or bonding and 2 trapped their charge elsewhere in the film", "hydrogen_is": "a hydroxyl", "hydrogen": [{"nearest_O_Å": 0.987, "next_O_Å": 1.75, "between_those_O_Å": 2.68, "nearest_O's_metals": "Ga at 2.00 Å (5 O), Zn at 2.10 Å (4 O), Zn at 2.15 Å (3 O)", "Bader_charge_e": 0.62}], "trapped_electrons": {"of_the_highest_filled_level": "Zn with 3 O has 20% (and gains 0.54 e), Zn with 3 O has 19% (and gains 0.46 e), Zn with 4 O has 5% (and gains 0.06 e)", "closest_of_those_metals": "Zn–Zn at 2.41 Å, against 2.91 in the perfect film"}, "from_the_chosen_site_Å": 2.9, "film's_change": {"furthest_move": "O by 2.32 Å", "move_over_0.5_Å": "2 O and 3 Zn", "bonds_broken": "5 Zn–O", "bonds_made": "1 Ga–O and 2 Zn–O"}, "atoms_within_3.5_Å_xyz": "H 0.00 0.00 0.00; O -0.73 0.41 0.52; O 0.96 -1.33 -0.61; Zn -1.48 -0.96 -1.86; Zn -0.52 -0.29 2.54; Zn -2.37 -0.89 0.66; Ga -0.64 2.35 1.04; Zn 1.36 -1.96 1.39; O -1.61 -2.35 -0.48; O 1.46 -0.37 2.54; O 1.18 2.47 1.12; Zn 2.40 1.03 1.47; O -3.00 0.00 -1.05; Ga 0.24 -3.04 -0.93; O -1.29 2.91 -0.68; O -1.16 1.63 2.77", "H's_wavenumbers_cm⁻¹": [3266, 998, 884], "trapped_electrons'_Kohn–Sham_level_eV": {"r²SCAN": -0.28, "HSE06": -0.87, "DD-PBE0": -1.79, "HISS": -1.32, "HSE06, relaxed": -0.9}, "formation_energy_eV": {"r²SCAN": 0.61, "HSE06": 0.45, "DD-PBE0": 0.03, "HISS": 0.23, "HSE06, relaxed": 0.42}, "of_which_the_images'_correction_in_r²SCAN_eV": 0.1, "relaxed_at_+1,_in_r²SCAN_at_the_lower_cutoff": {"over_the_form_given_at_+1_eV": 1.32, "film's_furthest_atom_from_its_first_place_Å": 1.96}}], "level_(+1/−1)_from_the_conduction_edge_eV": {"r²SCAN": 0.75, "HSE06": 0.61, "DD-PBE0": 0.2, "HISS": 0.37, "HSE06, relaxed": 0.59}, "that_level_with_each_form_at_−1_eV": {"searched as H⁻ on metal": {"r²SCAN": 0.81, "HSE06": 0.66, "DD-PBE0": 0.23, "HISS": 0.37, "HSE06, relaxed": 0.64}, "searched as a hydroxyl beside two trapped electrons": {"r²SCAN": 0.75, "HSE06": 0.61, "DD-PBE0": 0.2, "HISS": 0.44, "HSE06, relaxed": 0.59}}, "stable_charge_at_the_conduction_edge,_before_any_hop": {"r²SCAN": "+1", "HSE06": "+1", "DD-PBE0": "+1", "HISS": "+1", "HSE06, relaxed": "+1"}, "those_methods_agree_on_it": true, "notes": ["In the first form at −1, the film doesn't go back once the defect is undone, but in r²SCAN stays 0.27 eV over where it began.", "In the second form at −1, in r²SCAN, the highest filled level lies over the conduction edge or within 0.3 eV of it, so in a larger cell the band may take its electrons.", "In the second form at −1, the film doesn't go back once the defect is undone, but in r²SCAN stays 1.39 eV over where it began."], "note_on_the_runs": "A run of rough relaxations has up to four, with the time of all and the steps of the longest.", "run_times": ["rough r²SCAN relaxations of a search, in our DFT code, 32 runs (154 to 155 atoms): 48 to 457 s each on 8 vCPUs (AMD EPYC, Intel Xeon).", "relaxations with a learned potential, and not DFT, 2 runs (155 atoms): 3 to 4 s each on one shared H100.", "r²SCAN relaxation and single point, in our DFT code, 7 runs (154 to 155 atoms): 198 to 281 s each on 8 vCPUs (AMD EPYC, Intel Xeon).", "single points in HSE06, DD-PBE0, HISS, with the search for lower states, in our DFT code, 3 runs (154 to 155 atoms): 34 to 46 s each on one H200.", "HSE06 relaxation and single point, in our DFT code, 3 runs (154 to 155 atoms): 21 to 23 s each on one H200.", "r²SCAN force constants by finite differences, in our DFT code, 3 runs (155 atoms): 186 to 435 s each on 8 vCPUs (AMD EPYC).", "the molecule H₂ in each method, in our DFT code (2 atoms): 46 s on one H200.", "rough r²SCAN relaxations of a search, in our DFT code, 26 runs (154 to 155 atoms): 131 to 1,798 s each on 4 vCPUs (AMD EPYC, Intel Xeon).", "single points in HSE06, DD-PBE0, HISS, with the search for lower states, in our DFT code (155 atoms): 40 s on one H100.", "HSE06 relaxation and single point, in our DFT code (155 atoms): 24 s on one H100.", "single points in r²SCAN, HSE06, DD-PBE0, HISS, with the search for lower states, in our DFT code (154 atoms): 112 s on one H200.", "single points in HSE06, with the search for lower states, in our DFT code (154 atoms): 38 s on one H200."]}